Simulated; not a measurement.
{"formula": "BaPt6Sb4", "space_group": "I-42m", "property": "optical response and colour of a metal", "method": {"name": "r²SCAN", "program": "dft", "known_error": "In our tests on 21 metals, its reflectance near 633 nm missed the measured one by 4 percentage points in the median, but by 19 to 28 in copper, TiN and AuAl₂, and in an earlier test by 38 in VN."}, "notes": ["The spectrum is that of independent particles, without local fields or spin–orbit coupling. The free electrons' damping isn't calculated, but taken as 0.1 eV. The transitions between bands are smeared by 0.1 eV, and their lifetimes, which would smooth peaks and dips, are left out.", "A reflectance is a flat surface's at normal incidence, and the colour is that of its mirror reflection in daylight. They and ε are means over polarisations. The film is free-standing and has that mean ε, and the sunlight is AM1.5G. The sphere is far smaller than the wavelength, and a value for a range is a mean over photon energy.", "The lowest plasmon is taken as the first energy at which ε₁ rises through zero with an ε₂ under 2, or under 5 if that zero is sharp. The strongest peak of energy loss can lie far higher. Over 8 eV ε₁ often grazes zero, so the plasmon can be many eV wide, and another zero could have counted. Its energy hasn't been tested against measurement."], "values": {"unscreened_plasma_energy_of_free_electrons_eV": 3.37, "least_unscreened_plasma_energy_over_polarisations_eV": 3.16, "polarisation_of_plasmon_and_onset": "along c", "lowest_plasmon_eV": 12.94, "interband_onset_eV": null, "reflectance_percent": {"450 nm": 48, "550 nm": 52, "633 nm": 53, "650 nm": 53}, "permittivity_at_633_nm": {"ε1": 0.37, "ε2": 18}, "interband_ε2": {"0.5 eV": 73, "0.75 eV": 38, "1 eV": 32, "1.25 eV": 24, "1.5 eV": 21, "2 eV": 18, "3 eV": 13, "5 eV": 6.9}, "colour_CIELAB": {"L*": 77, "a*": 1, "b*": 3, "C*": 3}, "sunlight_absorbed_by_an_opaque_piece_percent": 43, "daylight_through_a_10_nm_film_percent": 27, "width_of_hyperbolic_range_eV": 0.0, "absorption_of_a_small_sphere_in_water_um2_per_um3": {"400 to 700 nm": 16, "700 to 1350 nm": 5.7}, "mean_interband_ε2_from_800_to_2500_nm": 33}, "structure": {"cell": {"a": 7.017, "c": 9.811}, "sites": [["Ba", "2a", 0, 0, 0], ["Pt", "4c", 0, 0.5, 0], ["Pt", "8i", 0.1627, 0.1627, 0.3849], ["Sb", "8i", 0.2059, 0.2059, 0.6583]], "relaxed_in": "r²SCAN", "starting_structure": "a calculated one from the Alexandria database"}, "ground_state": {"method": "r²SCAN", "program": "dft", "energy_above_hull_meV_per_atom": 106, "magnetic_order": "none"}, "notes_on_the_results": {"notes": ["The free electrons' plasma energy is 3.37 eV (3.2 across c and 3.8 along c). The plasmon is given for light polarised along c, where the crystal conducts best. That polarisation's ε₁ first rises through zero at 4.70 eV, but with an ε₂ of 7.1 that is too damped to count as a plasmon. The lowest zero that is sharp, or has little loss, is the plasmon at 12.94 eV.", "For light polarised along c, the ε₂ of the transitions between bands is already over 1 at 0.3 eV, the lowest energy that is looked at, so no onset is given. A clear window, in which it stays under 1 just above the plasmon, is looked for only where the plasmon lies under 5 eV.", "At 633 nm, by axis, ε is 3.1 + 19i across c and −5.0 + 17i along c. Depending on the polarisation, it reflects 50% across c and 57% along c, a contrast of 7 points.", "The absorption of a small sphere of it in water has no strong, clear peak between 0.5 and 5 eV, but rises to 69 μm² per μm³ by 5 eV. The sphere's plasmon needs ε₁ near −3.5 and a small ε₂.", "From 1.29 eV to 2.82 eV, ε₁ is negative for one polarisation and positive for another, and that is the widest of several such stretches. But to count as hyperbolic it has to be larger in size than ε₂ in both, and no such range is 0.05 eV wide. Within that stretch it comes nearest at 1.49 eV, where ε is 4.1 + 20i across c and −5.0 + 24i along c."]}, "run_times": {"this_property": ["r²SCAN single point with independent-particle optics (11 atoms, 7×7×7 k-mesh, 195 bands, k·p interpolation between the k-points): 4.8 min on 4 vCPUs (Intel Xeon)."]}}